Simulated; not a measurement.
{"formula": "Zn2SnS4", "space_group": "I-42m", "property": "refractive index and optical absorption", "method": {"name": "r²SCAN by independent particles, moved to HSE06's gap, without excitons, local fields, phonons or spin–orbit coupling", "program": "dft", "known_error": "In our tests on 54 crystals with direct gaps over 1.2 eV, it missed the refractive index measured below the gap by 3% on average, while Abbe numbers were about a quarter too high, and absorption near the edge was often only half the measured."}, "notes": ["The onsets share the error of HSE06's gap. In our tests on 150 semiconductors to which it gave 1 to 4 eV, HSE06 missed the measured gap by 0.3 eV on average, and was up to about 1 eV too narrow in ionic ones.", "The remaining notes are on the crystal's structure and ground state.", "The gap in r²SCAN is typically 20 to 30% too narrow, by our tests."], "structure": {"cell": {"a": 5.428, "c": 10.711}, "sites": [["Zn", "4d", 0, 0.5, 0.25], ["Sn", "2a", 0, 0, 0], ["S", "8i", 0.2385, 0.2385, 0.3752]], "relaxed_in": "r²SCAN", "starting_structure": "a calculated one, made by putting other elements into a structure from the Materials Project or the Crystallography Open Database and relaxing it with the learned potential PET-OMat"}, "values": {"refractive_index_at_long_wavelengths": 2.37, "electronic_permittivity": 5.62, "refractive_index_at_589_nm": 2.51, "refractive_index_at_589_nm_by_polarisation": {"across c": 2.51, "along c": 2.5}, "birefringence_at_long_wavelengths": 0.007, "birefringence_at_589_nm": 0.007, "abbe_number": 11, "onset_of_direct_absorption_at_1_per_μm_eV": 2.87, "onset_above_band_gap_eV": 0.05, "onset_of_direct_absorption_at_10_per_μm_eV": 3.47, "direct_absorption_at_589_nm_per_μm": 0, "efficiency_of_an_ideal_solar_cell_0.5_μm_thick_by_direct_absorption_percent": 6.1}, "ground_state": {"method": "r²SCAN", "program": "dft", "energy_above_hull_meV_per_atom": 42, "magnetic_order": "none"}, "notes_on_the_results": {"notes": ["Every transition is moved up by 0.64 eV, which makes the least direct gap 2.82 eV, as in HSE06. That is also its band gap.", "The transition across r²SCAN's least direct gap, at Γ, is allowed: its Kane energy 2|p|²/m is 2.33 eV, as a mean over polarisations (0.00 across c and 7.0 along c). Another strong transition lies only 0.05 eV higher, and isn't counted.", "The polarisations' onsets lie close together: their spread, from where one reaches 1 per μm to where all do, is 0.05 eV.", "Up to 10 eV, the mean ε₂, smoothed, has peaks of 4.4 at 3.9 eV and 11 at 6.4 eV.", "Sunlight (AM1.5G) offers 2.9 mA/cm² above the band gap of 2.82 eV, of which a film 500 nm thick on a mirror, with no reflection at its front, absorbs 2.6. With only the radiative loss of a perfect absorber with that gap, a film's efficiency would be 6.1%."]}, "run_times": {"this_property": ["HSE06 single point with band energies (7 atoms, 75 k-points, bands at 5 k-points): 18 s on 16 vCPUs (AMD EPYC).", "r²SCAN single point with independent-particle optics, 2 runs (7 atoms, 5×5×5 k-mesh): 9 s (1 k-point for the optics, 13 empty bands) and 57 s (31 empty bands) on 4 vCPUs (AMD EPYC).", "Together these used 9.2 vCPU-minutes."]}}